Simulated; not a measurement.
{"formula": "Na3Y3HfS8", "space_group": "R-3m", "property": "elastic stiffness", "method": {"name": "r²SCAN, from the stresses under strains of about 1% with the atoms relaxed, at 0 K", "program": "dft", "known_error": "In our tests of r²SCAN on semiconductors and insulators without moments, the bulk modulus was typically 6% from the measured one (167 crystals), and the shear modulus 4%, mostly too high (57)."}, "notes": ["The constants are the independent ones, in Voigt's notation, with x along a and y in the plane of a and b.", "The first three moduli are a polycrystal's, as Hill's means of Reuss's and Voigt's bounds, and they give the sound speeds and the Debye temperature. The hydrostatic bulk modulus is a single crystal's, in the limit of zero pressure. The minimum conductivity is Cahill's estimate of what vibrations alone would carry in the same solid fully disordered, at high temperature, and isn't the crystal's.", "An elastically stable crystal can still have unstable vibrations.", "The values leave out spin–orbit coupling.", "The remaining notes are on the crystal's structure and ground state.", "The gap in r²SCAN is typically 20 to 30% too narrow, by our tests."], "values": {"bulk_modulus_GPa": 44.0, "shear_modulus_GPa": 29.9, "young_modulus_GPa": 73.1, "poisson_ratio": 0.22, "elastically_stable": true, "elastic_constants_GPa": {"C11": 114, "C12": 28.0, "C13": 20.2, "C33": 56.6, "C44": 22.0, "C14": -4.1}, "density_g_per_cm3": 3.61, "hydrostatic_bulk_modulus_GPa": 41.3, "bulk_modulus_bounds_GPa": [41.3, 46.8], "shear_modulus_bounds_GPa": [28.0, 31.7], "universal_anisotropy_index": 0.8, "bulk_over_shear_modulus": 1.48, "young_moduli_along_x_y_z_GPa": [101, 101, 50.8], "linear_compressibilities_along_x_y_z_per_TPa": [5.05, 5.05, 14.1], "longitudinal_sound_speed_km_per_s": 4.82, "transverse_sound_speed_km_per_s": 2.87, "mean_sound_speed_km_per_s": 3.18, "debye_temperature_K": 330, "minimum_lattice_thermal_conductivity_W_per_m_K": 0.71}, "structure": {"cell": {"a": 7.833, "c": 19.996}, "sites": [["Na", "9d", 0.5, 0, 0.5], ["Y", "9e", 0.5, 0, 0], ["Hf", "3a", 0, 0, 0], ["S", "6c", 0, 0, 0.2572], ["S", "18h", 0.157, 0.843, 0.0725]], "relaxed_in": "r²SCAN", "starting_structure": "a calculated one from the Alexandria database"}, "ground_state": {"method": "r²SCAN", "program": "dft", "energy_above_hull_meV_per_atom": 0, "magnetic_order": "none"}, "run_times": {"this_property": ["r²SCAN relaxation in a fixed cell for the elastic constants, 5 runs (15 atoms, 4×4×4 k-mesh): from 8 s (1 step) to 18 s (3 steps) on 16 vCPUs (Intel Xeon), summing to 71 s."]}}